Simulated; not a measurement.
{"formula": "Rb3Sb2Br9", "space_group": "P-3m1", "property": "relaxed structure and ground state", "method": {"name": "r²SCANh", "program": "dft", "in_general": "The crystal is relaxed with density functional theory in a plane-wave PAW code, using r²SCANh, a hybrid of r²SCAN with a tenth of exact exchange, with spin. DFT starts from a learned potential's guess (PET-MAD or PET-OMat) where that lies near the starting structure, and from the starting structure too where the guess goes far. A few collinear magnetic orders are tried wherever a moment survives, and the relaxation keeps the starting symmetry unless such an order lowers it. All this is at 0 K, for perfectly ordered crystals, without zero-point energy, spin–orbit coupling, a Hubbard U or long-range dispersion forces. Here r²SCAN relaxes each crystal first and searches its magnetic orders. r²SCANh then relaxes it again on a coarser k-mesh, and its energy is corrected to the usual mesh by the change that r²SCAN shows between the two. That leaves an error of about 2 meV per atom in an insulator, and up to 20 in a metal. Where both functionals give a crystal no moments and a gap of over 0.15 eV, and r²SCAN shows that the coarser mesh displaces its structure, that is corrected in the same way."}, "values": {"volume_Å3_per_atom": 37.09, "density_g_per_cm3": 3.9, "formation_energy_eV_per_atom": -1.301, "band_gap_eV": 2.51, "least_direct_gap_eV": 2.52, "magnetic_order": "none"}, "structure": {"cell": {"a": 7.867, "c": 9.687}, "sites": [["Rb", "1a", 0, 0, 0], ["Rb", "2d", "1/3", "2/3", 0.3289], ["Sb", "2d", "1/3", "2/3", 0.8086], ["Br", "3e", 0.5, 0, 0], ["Br", "6i", 0.1696, 0.8304, 0.6599]], "relaxed_in": "r²SCANh", "starting_structure": "a calculated one from the Materials Project", "before_relaxation": {"space_group": "P-3m1", "cell": {"a": 7.853, "c": 9.705}, "sites": [["Rb", "1a", 0, 0, 0], ["Rb", "2d", "1/3", "2/3", 0.3326], ["Sb", "2d", "1/3", "2/3", 0.8093], ["Br", "3e", 0.5, 0, 0], ["Br", "6i", 0.1687, 0.8313, 0.6597]]}}, "notes_on_the_results": {"notes": ["Relaxed Rb₃Sb₂Br₉: space group P-3m1, 14 atoms in the primitive cell, 37.09 Å³ per atom, 3.90 g/cm³", "Neighbours: Rb1 has 12 Br (6 at 3.93 and 6 at 4.02 Å) [RbBr₁₂ cuboctahedron]. Rb2 has 12 Br (6 at 3.91 and 6 at 3.94 Å) [RbBr₁₂ cuboctahedron]. Sb has 6 Br (3 at 2.66 and 3 at 2.93 Å). Br1 has 2 Sb at 2.93 Å (180° apart) and 4 Rb (2 at 3.91 and 2 at 3.93 Å). Br2 has 1 Sb at 2.66 Å and 4 Rb (1 at 3.91, 2 at 3.94 and 1 at 4.02 Å).", "Formation energy: −1.301 eV per atom, from bcc Rb (space group Im-3m), rhombohedral Sb (space group R-3m) and solid Br₂ (space group Cmce).", "Magnetism: no moments.", "r²SCAN had relaxed the crystal to 37.16 Å³ per atom.", "Band gap (r²SCANh): 2.51 eV, indirect, from Γ to a point near k = (0, 0.22, 0.37). The least direct gap is 2.52 eV, at Γ. On this structure r²SCAN's gap is 2.08 eV, and direct. Here k is in the reciprocal axes of the conventional cell."]}, "run_times": {"this_calculation": ["r²SCAN single point, 3 runs (14 atoms): from 11 s (18 k-points) to 45 s (18 k-points, spin-polarised) on 4 vCPUs (Intel Xeon), summing to 78 s.", "r²SCAN relaxation (14 atoms, 18 k-points, 6 steps): 40 s on 4 vCPUs (Intel Xeon).", "r²SCAN relaxation (14 atoms, 100 k-points, 2 steps): 6 s on 16 vCPUs (AMD EPYC).", "r²SCANh relaxation (14 atoms, 18 k-points, 4 steps): 28 s on 16 vCPUs (AMD EPYC).", "r²SCAN single point with band energies (14 atoms, 18 k-points, bands at 44 k-points): 6 s on 16 vCPUs (AMD EPYC).", "r²SCAN single point with band energies, 2 runs (14 atoms, 18 k-points): 16 s (bands at 12 k-points) and 21 s (bands at 21 k-points) on 4 vCPUs (Intel Xeon).", "r²SCANh single point with band energies (14 atoms, 18 k-points, bands at 1 k-point): 19 s on 16 vCPUs (AMD EPYC).", "Together these used 26 vCPU-minutes."]}}